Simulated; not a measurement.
{"formula": "ZnGaAlTeSe3", "space_group": "P1", "property": "second-order optical susceptibility", "method": {"name": "r²SCAN perturbation theory to third order, for the electrons at low frequency with the ions held, on the structure from r²SCAN+rVV10", "program": "The DFT code, with our own scripts for the figures over directions", "known_error": "In our tests on 17 crystals with gaps over 1.5 eV in r²SCAN, a main entry was typically 15% from the one measured with infrared light and at worst 3 times it, in NaNO₂, and small entries were far rougher."}, "notes": ["The response has local fields but no excitons, and keeps r²SCAN's own gap, which is about 2.2 eV on its k-mesh, though a mesh can miss the band edges.", "d is half of χ⁽²⁾, in Voigt's notation with x along a and y in the plane of a and b. Symmetry, and Kleinman's at low frequency, gives the entries that aren't listed, and all change sign in the inverted crystal.", "A powder's d is Kurtz and Perry's root mean square over orientations, which ignores phase matching. The largest d is a size, without its sign.", "The values leave out spin–orbit coupling.", "The remaining notes are on the crystal's structure and ground state.", "The gap in r²SCAN+rVV10 is typically 20 to 30% too narrow, by our tests.", "With spin–orbit coupling a gap in r²SCAN+rVV10 is usually too narrow, so it needn't be nearer the real one than the gap without."], "structure": {"cell": {"a": 5.646, "b": 5.669, "c": 6.771, "alpha": 113.42, "beta": 113.74, "gamma": 91.04}, "sites": [["Zn", "1a", 0, 0, 0], ["Ga", "1a", 0.2261, 0.7413, 0.4876], ["Al", "1a", 0.4832, 0.518, 0.0021], ["Te", "1a", 0.6199, 0.1418, 0.7199], ["Se", "1a", 0.1025, 0.6117, 0.7395], ["Se", "1a", 0.3775, 0.3831, 0.257], ["Se", "1a", 0.8571, 0.8846, 0.2559]], "relaxed_in": "r²SCAN+rVV10", "starting_structure": "a calculated one from the Open Quantum Materials Database"}, "values": {"powder_d_pm_per_V": 28.1, "largest_d_with_pump_and_harmonic_polarised_alike_pm_per_V": 42.4, "light_polarised_for_that_d": "at θ = 54° from z and φ = 48° from x", "d_pm_per_V": {"d14": 32.3, "d32": 7.46, "d11": 6.56, "d13": 4.59, "d31": -3.72, "d23": -1.61, "d22": 1.33, "d16": -1.07, "d33": 0.97, "d12": -0.04}, "refractive_indices_for_light_polarised": {"at θ = 81° from z and φ = −43° from x": 2.569, "at θ = 58° from z and φ = 52° from x": 2.594, "at θ = 33° from z and φ = −147° from x": 2.621}, "miller_ratio_pm_per_V": 0.149}, "ground_state": {"method": "r²SCAN+rVV10", "program": "dft", "energy_above_hull_meV_per_atom": 29, "magnetic_order": "none"}, "notes_on_the_results": {"notes": ["Miller's ratio is the powder's d over the cube of the mean linear susceptibility. The run bounds its own numerical error at 0.01 pm/V in an entry of d."]}, "run_times": {"this_property": ["r²SCAN DFPT Raman tensors and χ⁽²⁾ with their ground state (7 atoms, 4×4×4 k-mesh, 384-point k-mesh for the density and further k-points of its own for the field's response): 12 min on 16 vCPUs (Intel Xeon)."]}}